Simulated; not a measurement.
{"formula": "Ba2ZrSnO6", "space_group": "Fm-3m", "property": "pair of antisites", "of": {"defect": "Sn and Zr on each other's sites", "charge": 0}, "method": {"name": "r²SCAN supercell, relaxed in a fixed cell", "program": "dft", "known_error": "It wasn't checked against measurement; in our tests larger cells changed it by up to 0.52 eV, and may change it by more where the two atoms aren't neighbours or leave their sites."}, "notes": ["Two nearby atoms of unlike elements, from among Ba, Sn and Zr, were exchanged in a supercell of 60 atoms that repeats every 10.2 Å, and all atoms were relaxed in the fixed cell.", "Only the neutral defect was calculated, though in a crystal with a gap a charged one may cost less.", "The values leave out spin–orbit coupling.", "The remaining notes are on the crystal's structure and ground state.", "The gap in r²SCAN is typically 20 to 30% too narrow, by our tests."], "values": {"energy_to_exchange_two_nearby_atoms_eV": 0.36}, "structure": {"cell": {"a": 8.332}, "sites": [["Ba", "8c", 0.25, 0.25, 0.25], ["Zr", "4a", 0, 0, 0], ["Sn", "4b", 0.5, 0.5, 0.5], ["O", "24e", 0.2514, 0, 0]], "relaxed_in": "r²SCAN", "starting_structure": "a calculated one from the Materials Project"}, "ground_state": {"method": "r²SCAN", "program": "dft", "energy_above_hull_meV_per_atom": 0, "magnetic_order": "none"}, "notes_on_the_results": {"notes": ["The cheapest pair is Sn–Zr (4.17 Å), whose exchange takes 0.36 eV.", "The mean distance to the atoms that were nearest to each site goes from 2.07 to 2.09 Å with Zr on Sn's site (6 O) and from 2.09 to 2.07 Å with Sn on Zr's site (6 O).", "The crystal's gap in r²SCAN is 4.79 eV, and the swap leaves 2.0 empty states in it, about 4.5 eV above the valence band.", "A learned potential (PET-OMat) gave DFT its first guess, and found no other low minimum by pushing the atoms around this pair, leaving aside any in which it goes back. Further pairs were relaxed only with that potential, which puts Ba–Zr (3.61 Å) and Ba–Sn (3.61 Å) higher, though it can misrank them."]}, "run_times": {"this_property": ["The learned potential PET-OMat, relaxations of a supercell with an antisite pair (60 atoms, 3 defect positions): 42 s on 16 vCPUs (AMD EPYC).", "r²SCAN relaxation in a fixed cell, 2 runs (60 atoms, 8 k-points, 5 steps): 19 to 20 s each on 16 vCPUs (AMD EPYC).", "r²SCAN single point, 3 runs (60 atoms): from 22 s (8 k-points, spin-polarised) to 70 s (3×3×3 k-mesh) on 16 vCPUs, summing to 1.9 min.", "r²SCAN single point, 2 runs (10 atoms): 7 s (48 k-points) and 12 s (162 k-points) on 4 vCPUs (Intel Xeon).", "Together these used 54 vCPU-minutes.", "Its runs, timed or not, include those on the perfect crystal."]}}